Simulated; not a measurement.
{"formula": "Yb2FeS4", "space_group": "Fd-3m", "property": "lattice thermal conductivity", "of": {"temperature_K": 600}, "method": {"name": "the phonons' Boltzmann equation with three-phonon, four-phonon and isotope scattering but none by electrons or spins, and wave-like tunnelling between branches, on forces from r²SCAN", "program": "The DFT code, phono3py 4.13 and FourPhonon 1.3, with our own scripts for the force constants", "known_error": "In our tests near 300 K, some in PBEsol, crystals that were too anharmonic for this method or had imaginary modes came out at 0.3 to 4 times the measured value."}, "notes": ["The supercells' electrons are smeared by 0.2 eV, which weakens any anomaly that comes from the Fermi surface.", "Wavevectors q are in the reciprocal axes of the conventional cell.", "The values leave out spin–orbit coupling.", "The remaining notes are on the crystal's structure and ground state.", "r²SCAN binds trivalent Yb too weakly, by about 0.6 eV for each Yb atom beyond its usual error, and divalent YbCl₂ by 0.4, in our tests against measurement. It also puts Yb's filled 4f levels too high, which narrows the gap of a compound of divalent Yb or closes it.", "r²SCAN can give a metal moments that are too large, or that the real one lacks, and can choose the wrong order."], "caution": "Some of these results are doubtful; see the notes after them.", "structure": {"origin_choice": 2, "cell": {"a": 10.84}, "sites": [["Yb", "16c", 0, 0, 0], ["Fe", "8b", 0.375, 0.375, 0.375], ["S", "32e", 0.2515, 0.2515, 0.2515]], "relaxed_in": "r²SCAN", "starting_structure": "a measured one from the Crystallography Open Database"}, "values": {"conductivity_W_per_m_K": null}, "ground_state": {"method": "r²SCAN", "program": "dft", "energy_above_hull_meV_per_atom": 46, "magnetic_order": "ferromagnetic"}, "notes_on_the_results": {"notes": ["The conductivity isn't settled, since in displacements as large as thermal motion's at 600 K the cubic forces are 30.7% of the harmonic ones, and we trust force constants of the lattice at rest only up to 30%. Its phonons' widths are on average 2.7% of their frequencies. The fitted force constants give no imaginary phonon.", "The solution itself came to 3.19 W/(m K), as a mean over directions. That and the figures below may be far off, and count as no values. In our tests, crystals that were too anharmonic mostly came out at 0.4 to 0.9 times their measured conductivities, but CuI at 4 times. The force constants were fitted to the forces in 44 randomly displaced supercells, without the long-range forces of Born charges, which need a gap.", "The forces are those of the ferromagnetic state that was calculated, at 0 K. Heat that the spins carry is left out, and so is their scattering of phonons. That scattering would lower the lattice's part, above all where the spins are disordered. In r²SCAN the crystal has no gap, or one of under 0.1 eV. Heat that electrons carry, which is most of a good metal's, is left out, and so is their scattering of phonons. In our test, InAs, InSb and black phosphorus, whose calculated gaps are under 0.1 eV, came within 13% of their measured conductivities. Cu, TiC and θ-TaN came within 15% of the lattice's part in published calculations that have that scattering, but W was 4 times as high. Al was about 2 to 3.5 times as high as published even without it. TiN, HfN, TaC and NbC, which were checked for their high values, were 4 to 9 times as high as published lattice parts.", "The heat capacity is 1.79 MJ/(m³ K). In displacements as large as classical thermal motion's, the cubic forces are 31% of the harmonic ones. The strongest bonds set that figure, which says little of a loosely held atom. Over all the modes, most of which carry little heat, the phonons' widths are on average 2.7% of their frequencies. Four-phonon collisions make 14% of the scattering of those that carry the heat.", "Half of the heat is carried by phonons below 32 cm⁻¹, and nine tenths below 84, in a spectrum that reaches 339 and whose widest gap runs from 237 to 283. Half is carried by free paths of over 61 nm, in modes that hold 0.42% of the heat capacity. Half is carried by phonons that are faster than 2.3 km/s, and half by those that live longer than 22 ps. These medians follow whichever modes still carry the heat, so more scattering can raise them.", "By frequency, in steps of 20 cm⁻¹ from zero, the shares of the heat are 21, 36, 19, 11, 9 and 2%, with 3% above 120. By branch, counted from the lowest at each wavevector, the first 6 carry 22, 26, 22, 4, 1 and 8%, and the other 36 together 16%.", "These are the 8 modes with the largest shares of the heat on this mesh of 729 wavevectors, each with its number of equivalent wavevectors, its frequency, speed and lifetime, and their joint share: branch 3 at q = (1/9, 1/9, 1/9), ×8, 27 cm⁻¹, 4.5 km/s, 71 ps, 12.0%; branch 2 at q = (1/9, 1/9, 1/9), ×8, 14 cm⁻¹, 2.3 km/s, 160 ps, 7.2%; branch 1 at q = (1/9, 1/9, 1/9), ×8, 14 cm⁻¹, 2.3 km/s, 160 ps, 7.2%; branch 3 at q = (2/9, 0, 0), ×6, 30 cm⁻¹, 4.2 km/s, 36 ps, 3.9%; branch 2 at q = (2/9, 0, 0), ×6, 17 cm⁻¹, 2.4 km/s, 99 ps, 3.2%; branch 1 at q = (2/9, 0, 0), ×6, 17 cm⁻¹, 2.4 km/s, 99 ps, 3.2%; branch 3 at q = (2/9, 2/9, 0), ×12, 43 cm⁻¹, 4.0 km/s, 18 ps, 3.0%; branch 1 at q = (2/9, 2/9, 0), ×12, 22 cm⁻¹, 2.2 km/s, 62 ps, 2.9%. The modes nearest Γ also stand for the longer waves that the mesh misses, so their shares, and those of the lowest frequencies, depend on the mesh.", "It would be 18% higher without four-phonon scattering, the same with one isotope of each element, and the same by relaxation times, which treat every collision as resisting the flow. Tunnelling between modes gives 5% of it, or 0.15 W/(m K), which is left out of the shares of the heat above. Our own correction for the longest sound waves, which phono3py's mesh samples poorly, gives 16% of the conductivity. In grains of 100 nm, whose walls scatter every phonon, it is 1.82 W/(m K), or 57% as much. That includes 0.15 W/(m K) of tunnelling, which was calculated again with the walls' scattering added to the modes' widths. Of the heat in those grains, tunnelling aside, half is carried below 52 cm⁻¹ and nine tenths below 95, and the lowest three branches carry 54%. Tunnelling isn't calculated again for the mean values without four-phonon scattering and with one isotope of each element, but is held at 0.15 W/(m K).", "By the fitted force constants, the lowest optical mode at Γ is 47 cm⁻¹, with 87% of its kinetic energy on Yb and 13% on S; and the lowest mode of the waves that double the cell, at L, is 43 cm⁻¹, moving the atoms mostly across the wavevector, with 85% of its kinetic energy on Yb and 15% on S. A mode can be low because its atoms are heavy, so these shares needn't show which atom is held most loosely.", "Its harmonic spectrum, by frozen waves, isn't settled, since shifts of the atoms by about 0.003 Å changed the energy or the moments by more than harmonic forces allow. So its stability isn't known, and the same may have spoilt the numbers here.", "The remaining notes are on the crystal's structure and ground state.", "With an open 4f shell on Yb, the crystal may really have a gap: in our tests r²SCAN left none in NaYbS₂, to which HSE06 gave 2.2 eV.", "Spin–orbit coupling takes the ground state's density of states at the Fermi level from 1.01 to 1.45 per eV per atom. So large a change may come from a sharp peak, and is then unreliable."]}, "run_times": {"this_property": ["Drawing of randomly displaced supercells: 1 s on 4 vCPUs (AMD EPYC).", "r²SCAN single point, 48 runs (spin-polarised): from 67 s (42 atoms, 24 k-points) to 5.3 min (70 atoms, 30 k-points) on 16 vCPUs (AMD EPYC), summing to 1.7 h.", "phono3py and FourPhonon, phonon Boltzmann transport with three-phonon scattering and randomly sampled four-phonon processes, after a fit of force constants to given forces (14 atoms, 729 three-phonon q-points): 1.7 min on 16 vCPUs (AMD EPYC).", "Together these used 28 vCPU-hours."]}}